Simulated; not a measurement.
{"formula": "Nb2VCo9", "space_group": "P4/mmm", "property": "plasma frequency and Fermi velocity", "method": {"name": "r²SCAN", "program": "The DFT code and BoltzTraP2 26.3.1", "known_error": "In our tests on 28 metals, its plasma frequencies missed the measured ones by 13% in the median and were mostly too high, most of all in the magnets Fe and FeSn, at 1.7 and 2.6 times the measured."}, "notes": ["BoltzTraP2 interpolated the bands from 355 irreducible k-points. The sums over the Fermi surface are at 300 K, without spin–orbit coupling. The plasma frequency is Drude's, unscreened. All electrons are taken to have one mean free path λ, which isn't calculated. Correlations that make electrons heavier are left out.", "These are the figures of the magnetic order that is given, and can change much with that order.", "The remaining notes are on the crystal's structure and ground state.", "r²SCAN puts the magnetic metals Cr, Fe and Co too low in energy beside many of their compounds, so one that has been made can seem unstable, most of all where that element is among its competing phases.", "r²SCAN can give a metal moments that are too large, or that the real one lacks, and can choose the wrong order."], "values": {"plasma_frequency_eV": 3.66, "rms_fermi_velocity_1e5_m_per_s": 3.23, "resistivity_times_mean_free_path_1e-16_ohm_m2": 13.8, "lowest_plasma_frequency_eV": 2.96, "highest_plasma_frequency_eV": 3.97, "resistivity_times_mean_free_path_along_best_axis_1e-16_ohm_m2": 11.2, "resistivity_times_mean_free_path_along_worst_axis_1e-16_ohm_m2": 25.3, "spin_polarisation_of_current_percent": -34}, "structure": {"cell": {"a": 3.6, "c": 10.694}, "sites": [["Nb", "2g", 0, 0, 0.3319], ["V", "1a", 0, 0, 0], ["Co", "1c", 0.5, 0.5, 0], ["Co", "2e", 0, 0.5, 0.5], ["Co", "2h", 0.5, 0.5, 0.3287], ["Co", "4i", 0, 0.5, 0.1567]], "relaxed_in": "r²SCAN", "starting_structure": "a calculated one from the Alexandria database"}, "ground_state": {"method": "r²SCAN", "program": "dft", "energy_above_hull_meV_per_atom": 52, "magnetic_order": "ferrimagnetic"}, "notes_on_the_results": {"notes": ["The plasma frequency is 3.97 eV in the ab plane and 2.96 along c, with a root mean square of 3.66.", "The resistivity times λ is 11.2 × 10⁻¹⁶ Ω m² in the ab plane and 25.3 along c, with a harmonic mean of 13.8.", "The mean plasma frequency is 2.10 eV for the majority spin and 3.00 eV for the minority spin, which add in squares. In these sums the two spins have 0.03 and 0.54 states per eV and atom, with root-mean-square velocities of 7.93 and 2.72 × 10⁵ m/s. With one relaxation time, the current's spin polarisation is 34%, in favour of the minority spin."]}, "run_times": {"this_property": ["r²SCAN single point with band energies, 5 runs (12 atoms, 600 k-points, spin-polarised): from 17 s (bands at 60 k-points) to 49 s (bands at 320 k-points) on 16 vCPUs, summing to 2.6 min.", "BoltzTraP2, band interpolation and Boltzmann transport, 3 runs (12 atoms): from 8 s (23 bands, 60 irreducible k-points) to 12 s (25 bands, 355 irreducible k-points) on 4 vCPUs (Intel Xeon), summing to 31 s.", "Together these used 43 vCPU-minutes."]}}